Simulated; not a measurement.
{"material": "amorphous SiO₂/largely crystalline HfO₂ with an oxide layer of 75% Ti and 25% Bi", "family": "dipole layers between amorphous silica and largely crystalline hafnia", "design": {"dopant": "Ti", "codopant": "Bi", "share": 25}, "added_cations_1e14_per_cm2": {"Bi": 1.81, "Ti": 5.44}, "method": "Learned potentials made this structure. NEP89 quenched the two films, and PET-MAD relaxed them, and then, with every mass set to 25 u, melted the middle of the stack at 5000 K, held it at 3200 K for 4.5 ps, cooled it to 1400 K in 9 ps and then to 100 K, and relaxed it. r²SCAN at 500 eV (PAW, Γ point, dipole correction) then relaxed it for up to 12 steps, towards 0.12 eV/Å. Atoms tagged 0 stayed where the potentials put them, and those tagged 2 moved as one body. The undoped stacks' and crystalline oxides' values were calculated beforehand in the DFT code, with the same PAW files. A threshold shift is the vacuum step of a blank, which is the same stack with a layer of HfO₂, less this stack's.", "check_against_measurements": "This method missed its check: for six elements, differences between mean shifts were 0.32 V off, where 0.25 was allowed and predicting no change gives 0.44. That supports a large change's direction, and not its size. The other quantities are unchecked. No measured shift was compared for Bi. Measured with Ti alone, in other stacks: about +0.25 V for 1 nm of its oxide (Maeng et al., Applied Physics Letters 96, 082905, 2010).", "limits": "There is no silicon channel, gate metal or fixed charge, and the layer was put at the interface by hand. The potentials have no explicit long-range electrostatics. PET-MAD's energies favour large dipoles more than r²SCAN's do, so it probably exaggerates differences between layers. The slab's free faces can set its gap. The melt's height is fixed by an assumed volume for each oxide, which the added thickness mostly repeats.", "note": "This is one small glass. Its step scatters from glass to glass by 0.6 to 1.2 V, depending on the layer, so only the mean of many is a prediction. A state's shares are as the DFT code divides it among the atoms, and another division would give other shares.", "zero_of_the_shifts": "The blank only adds HfO₂ to HfO₂, which should shift nothing, yet its vacuum step lies 0.26 ± 0.05 V from that of the stack with no layer, for an unknown cause. So the zero of these shifts is unsure by about that much, and those from the blank were mostly more negative than the measured ones.", "threshold_shift_of_all_cells_V": {"mean": -0.28, "standard_error": 0.057, "cells": 126, "mean_from_the_stack_with_no_layer": -0.018}, "r2SCAN": {"vacuum_step_hafnia_less_silica_eV": -1.206, "slab_gap_eV": 3.576, "highest_filled_state_shares": {"O": 0.95, "Si": 0.0, "Hf": 0.04, "Ti": 0.0, "Bi": 0.0}, "lowest_empty_state_shares": {"O": 0.19, "Si": 0.01, "Hf": 0.01, "Ti": 0.75, "Bi": 0.04}, "threshold_shift_V": -0.084, "largest_force_left_eV_per_angstrom": 0.104, "dopants": {"Bi": {"effective_coordination_number": 3.71, "oxygen_bond_angstrom": 2.216, "share_of_its_oxygens_on_Si": 0.25, "share_of_its_oxygens_on_Hf": 0.62}, "Ti": {"effective_coordination_number": 3.82, "oxygen_bond_angstrom": 1.835, "share_of_its_oxygens_on_Si": 0.48, "share_of_its_oxygens_on_Hf": 0.33}}, "Si_O_Si_bridges": 42, "oxygens_on_one_Si": 12, "O_O_bonds": 0}, "structure_from_the_learned_potentials": {"cell_angstrom": [10.5, 10.5, 29.0], "elements": "O O O Si O Si Si Si Si O O O Si O O Si O O Si O Si O O Si O Si O Si O Si O O O O O Si O O Si O Si O O O O O O Si O O O O O O O Si O Si Si Si Si O Si O O O O O Si O O O O Hf O Hf Hf O O O O O O O O O Hf Hf O O O Hf O Hf O O O O Hf O Hf O O O Hf O Hf Hf O O O O Hf Hf Hf O Hf Hf O Hf O O O Hf Hf Hf O O O Hf O Hf O O O O O O O O Hf O O O O O O O O O O O Ti O Ti O O Ti Ti Ti O Ti Bi O Bi O O", "tags": "10100111100101111100001100001000111111010101001000010001111010110101010022122122122221112121112222212211211121221221111211112212122111212111122211111111111111111111111", "positions_angstrom": [[1.963, 4.844, 10.702], [8.64, 5.703, 7.513], [2.23, 9.759, 8.982], [5.654, 4.928, 6.703], [6.681, 10.021, 8.812], [6.161, 1.029, 9.077], [0.752, 1.86, 13.247], [1.81, 4.867, 12.35], [1.268, 4.648, 9.23], [6.353, 4.644, 8.149], [8.553, 8.902, 7.394], [0.096, 0.995, 12.016], [1.719, 0.686, 8.494], [8.278, 0.299, 12.001], [5.773, 6.665, 11.383], [2.195, 8.834, 11.747], [7.262, 1.806, 9.97], [0.727, 9.292, 11.221], [2.967, 1.622, 5.924], [2.766, 3.223, 5.614], [8.082, 9.222, 8.892], [2.188, 3.916, 7.982], [7.709, 8.009, 9.945], [0.058, 0.145, 10.612], [8.873, 7.211, 5.366], [7.969, 4.474, 8.36], [9.904, 9.843, 5.354], [2.728, 4.519, 6.567], [8.842, 2.904, 11.692], [0.227, 0.651, 5.894], [0.451, 7.987, 6.735], [4.494, 1.259, 5.431], [4.229, 2.383, 13.725], [9.326, 10.111, 9.642], [7.99, 4.583, 9.926], [3.016, 8.387, 9.229], [1.02, 1.239, 9.824], [4.891, 0.838, 10.067], [8.563, 2.838, 5.972], [5.975, 4.429, 13.261], [8.208, 5.837, 5.942], [5.934, 9.292, 11.598], [2.876, 1.287, 7.519], [6.483, 2.007, 12.527], [8.455, 3.114, 7.585], [5.592, 3.574, 5.838], [1.166, 3.407, 12.859], [9.53, 8.482, 6.181], [0.432, 0.506, 7.51], [6.58, 5.996, 5.895], [1.726, 0.815, 5.232], [2.537, 7.686, 10.623], [4.114, 5.325, 6.828], [0.811, 6.047, 8.521], [7.326, 1.817, 5.556], [6.815, 7.913, 11.32], [3.332, 9.999, 11.559], [7.715, 1.748, 11.541], [4.699, 9.87, 10.714], [1.43, 6.865, 7.269], [5.766, 2.875, 13.666], [1.761, 5.754, 6.118], [9.247, 4.228, 10.855], [10.4, 3.898, 9.711], [8.563, 4.352, 5.286], [3.322, 5.188, 12.843], [5.712, 1.647, 7.67], [4.549, 8.774, 9.504], [5.797, 2.002, 6.099], [0.957, 6.12, 13.051], [2.737, 7.598, 7.9], [9.898, 2.016, 5.59], [8.272, 3.088, 21.954], [9.746, 10.088, 23.339], [6.62, 6.971, 18.094], [9.748, 3.088, 23.339], [1.909, 8.337, 22.236], [7.039, 10.101, 18.174], [0.542, 4.836, 23.706], [3.022, 6.587, 21.951], [4.378, 4.949, 15.969], [5.743, 6.589, 21.757], [8.601, 1.339, 23.767], [3.35, 4.838, 23.765], [8.27, 6.591, 21.955], [1.991, 0.968, 13.776], [5.544, 3.016, 19.64], [2.854, 8.172, 18.204], [0.541, 8.338, 23.709], [6.578, 8.35, 15.943], [5.742, 10.088, 21.758], [5.765, 10.16, 19.693], [9.407, 3.359, 17.894], [0.189, 6.563, 19.625], [0.495, 3.087, 21.751], [5.79, 1.337, 23.714], [3.024, 3.088, 21.95], [8.601, 8.34, 23.768], [4.496, 3.086, 23.341], [6.8, 1.403, 20.193], [7.159, 1.339, 22.243], [3.348, 1.338, 23.764], [9.407, 5.494, 11.793], [6.919, 8.343, 20.153], [7.161, 4.839, 22.241], [9.643, 1.264, 19.397], [5.497, 6.617, 19.696], [0.377, 10.031, 19.538], [0.493, 10.086, 21.752], [1.616, 6.489, 18.108], [0.493, 6.588, 21.752], [8.602, 4.84, 23.766], [8.209, 8.354, 18.433], [7.157, 8.339, 22.244], [1.911, 4.836, 22.236], [4.961, 10.067, 14.301], [2.912, 4.8, 18.538], [2.831, 1.459, 18.164], [9.654, 9.722, 17.801], [4.493, 10.087, 23.342], [4.435, 8.574, 19.41], [9.6, 4.84, 19.885], [4.347, 4.77, 19.986], [8.135, 4.847, 18.253], [1.91, 1.338, 22.235], [9.746, 6.588, 23.338], [1.63, 4.823, 20.102], [5.79, 4.837, 23.711], [1.605, 1.336, 20.026], [4.494, 6.586, 23.341], [5.745, 3.087, 21.757], [5.261, 6.798, 16.33], [10.173, 8.676, 13.709], [3.403, 1.13, 16.283], [3.348, 8.338, 23.763], [4.395, 1.152, 19.387], [0.541, 1.339, 23.706], [1.953, 10.053, 18.121], [9.608, 8.344, 19.91], [4.221, 3.227, 17.963], [0.168, 3.093, 19.558], [3.021, 10.088, 21.952], [8.27, 10.089, 21.955], [5.789, 8.338, 23.716], [7.843, 10.124, 14.544], [9.206, 6.254, 14.638], [5.304, 7.098, 14.186], [1.637, 8.283, 20.041], [10.025, 1.463, 14.295], [4.159, 6.408, 18.159], [9.234, 6.591, 18.057], [6.763, 3.061, 18.036], [5.643, 3.747, 16.505], [1.654, 3.138, 18.11], [9.355, 6.834, 13.111], [6.842, 5.107, 16.556], [2.448, 8.418, 13.267], [6.377, 8.934, 14.312], [5.009, 5.88, 12.869], [9.258, 10.395, 13.551], [3.562, 8.021, 16.344], [3.654, 0.858, 14.525], [1.307, 7.523, 14.695], [6.88, 4.899, 19.951], [8.523, 1.184, 17.54], [7.69, 7.868, 12.709], [6.29, 2.645, 15.191]]}, "structure_after_r2SCAN": {"cell_angstrom": [10.5, 10.5, 29.0], "elements": "O O O Si O Si Si Si Si O O O Si O O Si O O Si O Si O O Si O Si O Si O Si O O O O O Si O O Si O Si O O O O O O Si O O O O O O O Si O Si Si Si Si O Si O O O O O Si O O O O Hf O Hf Hf O O O O O O O O O Hf Hf O O O Hf O Hf O O O O Hf O Hf O O O Hf O Hf Hf O O O O Hf Hf Hf O Hf Hf O Hf O O O Hf Hf Hf O O O Hf O Hf O O O O O O O O Hf O O O O O O O O O O O Ti O Ti O O Ti Ti Ti O Ti Bi O Bi O O", "tags": "10100111100101111100001100001000111111010101001000010001111010110101010022122122122221112121112222212211211121221221111211112212122111212111122211111111111111111111111", "positions_angstrom": [[1.984, 4.837, 10.675], [8.64, 5.703, 7.513], [2.228, 9.759, 8.976], [5.654, 4.928, 6.703], [6.681, 10.021, 8.812], [6.174, 1.036, 9.074], [0.803, 1.877, 13.228], [1.845, 4.877, 12.319], [1.277, 4.644, 9.215], [6.353, 4.644, 8.149], [8.553, 8.902, 7.394], [0.139, 1.012, 12.01], [1.719, 0.686, 8.494], [8.352, 0.291, 11.947], [5.783, 6.665, 11.306], [2.205, 8.841, 11.747], [7.287, 1.807, 9.954], [0.732, 9.301, 11.228], [2.967, 1.622, 5.924], [2.766, 3.223, 5.614], [8.082, 9.222, 8.892], [2.188, 3.916, 7.982], [7.725, 7.998, 9.923], [0.056, 0.146, 10.608], [8.873, 7.211, 5.366], [7.969, 4.474, 8.36], [9.904, 9.843, 5.354], [2.728, 4.519, 6.567], [8.888, 2.906, 11.679], [0.227, 0.651, 5.894], [0.451, 7.987, 6.735], [4.494, 1.259, 5.431], [4.28, 2.44, 13.641], [9.335, 10.1, 9.63], [7.995, 4.562, 9.926], [3.016, 8.389, 9.226], [1.018, 1.241, 9.819], [4.914, 0.843, 10.072], [8.563, 2.838, 5.972], [6.048, 4.468, 13.16], [8.208, 5.837, 5.942], [5.959, 9.286, 11.578], [2.876, 1.287, 7.519], [6.555, 1.993, 12.521], [8.455, 3.114, 7.585], [5.592, 3.574, 5.838], [1.205, 3.424, 12.85], [9.53, 8.482, 6.181], [0.432, 0.506, 7.51], [6.58, 5.996, 5.895], [1.726, 0.815, 5.232], [2.537, 7.693, 10.621], [4.114, 5.325, 6.828], [0.811, 6.047, 8.521], [7.326, 1.817, 5.556], [6.828, 7.903, 11.282], [3.351, 9.997, 11.55], [7.77, 1.743, 11.514], [4.712, 9.87, 10.701], [1.43, 6.865, 7.269], [5.822, 2.923, 13.594], [1.761, 5.754, 6.118], [9.273, 4.224, 10.829], [10.414, 3.887, 9.688], [8.563, 4.352, 5.286], [3.36, 5.195, 12.797], [5.712, 1.647, 7.67], [4.55, 8.776, 9.494], [5.797, 2.002, 6.099], [1.0, 6.129, 13.006], [2.737, 7.598, 7.9], [9.898, 2.016, 5.59], [8.139, 3.272, 21.798], [9.613, 10.271, 23.183], [6.544, 7.123, 17.966], [9.615, 3.271, 23.183], [1.776, 8.521, 22.08], [6.936, 10.284, 18.007], [0.409, 5.019, 23.551], [2.889, 6.771, 21.795], [4.337, 5.093, 15.768], [5.61, 6.773, 21.601], [8.468, 1.522, 23.612], [3.217, 5.021, 23.609], [8.137, 6.774, 21.799], [2.05, 0.986, 13.73], [5.456, 3.193, 19.495], [2.769, 8.35, 18.043], [0.408, 8.522, 23.554], [6.602, 8.423, 15.824], [5.609, 10.271, 21.602], [5.666, 10.336, 19.54], [9.341, 3.553, 17.724], [0.09, 6.748, 19.467], [0.362, 3.27, 21.595], [5.657, 1.521, 23.558], [2.891, 3.271, 21.795], [8.468, 8.523, 23.612], [4.363, 3.27, 23.185], [6.688, 1.576, 20.039], [7.026, 1.522, 22.087], [3.216, 1.522, 23.608], [9.453, 5.51, 11.732], [6.811, 8.53, 19.994], [7.028, 5.022, 22.085], [9.529, 1.446, 19.217], [5.399, 6.792, 19.546], [0.27, 10.214, 19.367], [0.36, 10.27, 21.596], [1.532, 6.667, 17.948], [0.36, 6.772, 21.596], [8.469, 5.024, 23.611], [8.114, 8.531, 18.273], [7.024, 8.523, 22.088], [1.778, 5.02, 22.08], [5.023, 10.14, 14.2], [2.82, 4.972, 18.407], [2.755, 1.622, 18.017], [9.566, 9.896, 17.636], [4.36, 10.271, 23.186], [4.337, 8.748, 19.246], [9.484, 5.02, 19.741], [4.226, 4.94, 19.859], [8.063, 5.02, 18.129], [1.777, 1.522, 22.079], [9.613, 6.772, 23.183], [1.505, 5.008, 19.94], [5.657, 5.02, 23.556], [1.487, 1.511, 19.866], [4.36, 6.77, 23.186], [5.612, 3.27, 21.601], [5.208, 6.929, 16.191], [10.195, 8.668, 13.69], [3.479, 1.235, 16.199], [3.215, 8.521, 23.607], [4.293, 1.332, 19.25], [0.408, 1.522, 23.551], [1.865, 10.23, 17.957], [9.499, 8.533, 19.761], [4.152, 3.419, 17.815], [0.071, 3.269, 19.386], [2.888, 10.272, 21.796], [8.137, 10.272, 21.799], [5.656, 8.521, 23.56], [7.888, 10.187, 14.477], [9.291, 6.245, 14.569], [5.319, 7.186, 14.061], [1.529, 8.459, 19.871], [10.092, 1.47, 14.291], [4.075, 6.562, 18.005], [9.154, 6.773, 17.91], [6.707, 3.223, 17.914], [5.58, 3.893, 16.377], [1.586, 3.303, 17.96], [9.396, 6.846, 13.045], [6.761, 5.269, 16.426], [2.451, 8.429, 13.267], [6.427, 9.003, 14.19], [5.033, 5.902, 12.801], [9.335, 10.411, 13.52], [3.503, 8.176, 16.186], [3.718, 0.915, 14.454], [1.311, 7.502, 14.678], [6.765, 5.072, 19.806], [8.414, 1.358, 17.35], [7.715, 7.864, 12.665], [6.322, 2.748, 15.135]]}, "run_times": ["melt and quench of 2 cells with the learned potential PET-MAD, 64 runs (167 atoms): 2,158 to 6,281 s each on 4 vCPUs (AMD EPYC, Intel Xeon).", "r²SCAN relaxation, 128 runs (167 atoms): 103 to 1,185 s each on 16 vCPUs (AMD EPYC, Intel Xeon).", "HSE06 single point, 4 runs (167 atoms): 488 to 725 s each on 16 vCPUs (AMD EPYC, Intel Xeon)."]}